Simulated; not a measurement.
{"formula": "Ti3TeO8", "space_group": "P1", "property": "infrared spectrum", "method": {"name": "r²SCAN, from the harmonic vibrations at Γ and the Born charges", "program": "dft", "known_error": "In our tests of r²SCAN on 200 measured infrared and Raman lines of 41 crystals, half of the frequencies were within 1.6% and nine in ten within 7%, soft ones worst, but no intensity was compared with a measurement."}, "notes": ["By symmetry, the optical modes are 33A, seen in both Raman and infrared spectra.", "Only a few kinds of bond are examined in naming a mode's motion, so it may also stretch others.", "The lines are at their harmonic, transverse frequencies. Stability away from Γ wasn't calculated. Intensities are areas, averaged over directions and for a mole of the formula as it's written. A relative one has the largest as 100. Only the main shares of the kinetic energy are given.", "The values leave out spin–orbit coupling.", "The remaining notes are on the crystal's structure and ground state.", "In a wide-gap oxide of Ti, V, Nb, Ta, Mo or W, the gap in r²SCAN is typically 0 to 15% below the measured edge of absorption, by our tests."], "caution": "Some of these results are doubtful; see the notes after them.", "values": {"infrared_active_lines": 33, "strongest_line_cm-1": 669, "its_intensity_km_per_mol": 4768, "total_intensity_km_per_mol": 18235, "highest_polar_longitudinal_frequency_cm-1": 963, "lines": [{"frequency_cm-1": 49, "symmetry": "A", "relative_intensity": 0, "raman_active": true, "kinetic_energy": "O 54%, Ti 37%"}, {"frequency_cm-1": 94, "symmetry": "A", "relative_intensity": 0, "raman_active": true, "kinetic_energy": "O 57%, Ti 29%"}, {"frequency_cm-1": 105, "symmetry": "A", "relative_intensity": 0, "raman_active": true, "kinetic_energy": "O 75%, Ti 24%"}, {"frequency_cm-1": 114, "symmetry": "A", "relative_intensity": 0, "raman_active": true, "kinetic_energy": "O 77%"}, {"frequency_cm-1": 137, "symmetry": "A", "relative_intensity": 4, "raman_active": true, "kinetic_energy": "O 43%, Te 38%, Ti 18%"}, {"frequency_cm-1": 152, "symmetry": "A", "relative_intensity": 0, "raman_active": true, "kinetic_energy": "O 59%, Te 24%, Ti 17%"}, {"frequency_cm-1": 169, "symmetry": "A", "relative_intensity": 0, "raman_active": true, "kinetic_energy": "O 72%, Ti 21%"}, {"frequency_cm-1": 180, "symmetry": "A", "relative_intensity": 0, "raman_active": true, "kinetic_energy": "O 65%, Ti 20%"}, {"frequency_cm-1": 204, "symmetry": "A", "relative_intensity": 3, "raman_active": true, "kinetic_energy": "O 87%"}, {"frequency_cm-1": 228, "symmetry": "A", "relative_intensity": 0, "raman_active": true, "kinetic_energy": "O 66%, Ti 30%"}, {"frequency_cm-1": 239, "symmetry": "A", "relative_intensity": 2, "raman_active": true, "kinetic_energy": "O 80%"}, {"frequency_cm-1": 249, "symmetry": "A", "relative_intensity": 9, "raman_active": true, "kinetic_energy": "O 64%, Ti 24%"}, {"frequency_cm-1": 284, "symmetry": "A", "relative_intensity": 2, "raman_active": true, "kinetic_energy": "O 78%"}, {"frequency_cm-1": 293, "symmetry": "A", "relative_intensity": 4, "raman_active": true, "kinetic_energy": "O 69%, Ti 30%"}, {"frequency_cm-1": 298, "symmetry": "A", "relative_intensity": 8, "raman_active": true, "kinetic_energy": "O 78%, Ti 17%"}, {"frequency_cm-1": 307, "symmetry": "A", "relative_intensity": 14, "raman_active": true, "kinetic_energy": "O 82%, Ti 15%"}, {"frequency_cm-1": 319, "symmetry": "A", "relative_intensity": 3, "raman_active": true, "kinetic_energy": "O 80%, Ti 19%"}, {"frequency_cm-1": 335, "symmetry": "A", "relative_intensity": 2, "raman_active": true, "kinetic_energy": "O 71%, Ti 27%"}, {"frequency_cm-1": 365, "symmetry": "A", "relative_intensity": 0, "raman_active": true, "kinetic_energy": "O 74%, Ti 16%"}, {"frequency_cm-1": 416, "symmetry": "A", "relative_intensity": 1, "raman_active": true, "kinetic_energy": "O 64%, Ti 31%"}, {"frequency_cm-1": 449, "symmetry": "A", "relative_intensity": 2, "raman_active": true, "kinetic_energy": "O 81%, Ti 16%"}, {"frequency_cm-1": 478, "symmetry": "A", "relative_intensity": 3, "raman_active": true, "kinetic_energy": "O 50%, Ti 43%"}, {"frequency_cm-1": 543, "symmetry": "A", "relative_intensity": 2, "raman_active": true, "kinetic_energy": "Ti 58%, O 41%"}, {"frequency_cm-1": 569, "symmetry": "A", "relative_intensity": 2, "raman_active": true, "kinetic_energy": "Ti 63%, O 37%"}, {"frequency_cm-1": 594, "symmetry": "A", "relative_intensity": 2, "raman_active": true, "kinetic_energy": "Ti 55%, O 45%", "motion": "stretches Ti–O"}, {"frequency_cm-1": 653, "symmetry": "A", "relative_intensity": 66, "raman_active": true, "kinetic_energy": "O 77%, Ti 23%", "motion": "stretches Ti–O"}, {"frequency_cm-1": 669, "symmetry": "A", "relative_intensity": 100, "raman_active": true, "kinetic_energy": "O 75%, Ti 25%", "motion": "stretches Ti–O"}, {"frequency_cm-1": 673, "symmetry": "A", "relative_intensity": 81, "raman_active": true, "kinetic_energy": "O 75%, Ti 24%", "motion": "stretches Ti–O"}, {"frequency_cm-1": 697, "symmetry": "A", "relative_intensity": 29, "raman_active": true, "kinetic_energy": "O 80%, Ti 18%", "motion": "stretches Ti–O"}, {"frequency_cm-1": 712, "symmetry": "A", "relative_intensity": 30, "raman_active": true, "kinetic_energy": "O 74%, Ti 25%", "motion": "stretches Ti–O"}, {"frequency_cm-1": 884, "symmetry": "A", "relative_intensity": 4, "raman_active": true, "kinetic_energy": "O 88%", "motion": "stretches Ti–O and Te–O"}, {"frequency_cm-1": 911, "symmetry": "A", "relative_intensity": 4, "raman_active": true, "kinetic_energy": "O 93%", "motion": "stretches Ti–O"}, {"frequency_cm-1": 935, "symmetry": "A", "relative_intensity": 3, "raman_active": true, "kinetic_energy": "O 92%", "motion": "stretches Ti–O"}]}, "structure": {"cell": {"a": 5.385, "b": 5.452, "c": 7.682, "alpha": 84.19, "beta": 85.38, "gamma": 76.59}, "sites": [["Ti", "1a", 0, 0, 0], ["Ti", "1a", 0.1795, 0.4974, 0.7524], ["Ti", "1a", 0.4777, 1.0038, 0.2561], ["Te", "1a", 0.7536, 0.4003, 0.4919], ["O", "1a", 0.0982, 0.1935, 0.8117], ["O", "1a", 0.0973, 0.678, 0.9435], ["O", "1a", 0.1498, 0.0395, 0.1947], ["O", "1a", 0.5214, 0.4858, 0.6837], ["O", "1a", 0.4903, 0.2165, 0.4125], ["O", "1a", 0.6211, 0.6725, 0.3305], ["O", "1a", 0.6591, 0.0794, 0.0567], ["O", "1a", 0.971, 0.624, 0.5826]], "relaxed_in": "r²SCAN", "starting_structure": "a calculated one from the Alexandria database"}, "ground_state": {"method": "r²SCAN", "program": "dft", "energy_above_hull_meV_per_atom": 137, "magnetic_order": "none"}, "notes_on_the_results": {"notes": ["The second strongest line, at 673 cm⁻¹, is 81% as strong as the strongest, so a small error could make them change places.", "The Born charges, as means over directions and each element's atoms, are 4.55 for Ti, 4.71 for Te and −2.29 for O. A line's dipole needn't follow from the mean Born charges, since their principal values run from 3.31 to 6.85 for Te and from −5.75 to −0.63 for O."]}, "run_times": {"this_property": ["r²SCAN DFPT Γ-point phonons, permittivity and Born charges with their ground state (12 atoms, 60 k-points, further k-points of its own for the field's response): 53 s on 16 vCPUs (Intel Xeon)."]}}